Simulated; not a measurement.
{"formula": "Zr4SbAs2P", "space_group": "P-6m2", "property": "Mössbauer parameters", "of": {"nucleus": "121Sb"}, "method": {"name": "r²SCAN", "program": "dft", "known_error": "In our tests its isomer shifts missed 16 measured ones by 0.5 mm/s on average, and its quadrupole couplings missed 83 measured ones of various elements, three of them Sb's, by 10% in the median."}, "notes": ["The parameters are for atoms at rest. Velocities are for the γ ray of 37.13 keV. The coupling is eQVzz, for the ground level's tabulated quadrupole moment Q of −543 mb (Stone, IAEA, INDC(NDS)-0833, 2021).", "The isomer shift is against InSb, from the density at the nucleus by a straight line that is fitted to the measured shifts of 16 sites. In our tests that line put InSb itself at +0.47 mm/s, and not at zero. How well it ranks similar crystals hasn't been tested.", "Spin–orbit coupling is left out, which can move the gradients at and beside Sb. In our tests it moved some heavy elements' by next to nothing, and Bi's in Bi₂Se₃ by over half."], "values": {"sites": {"Sb": {"isomer_shift_mm_per_s": 1.38, "quadrupole_coupling_mm_per_s": 1.36, "Vzz_1e21_V_per_m2": -3.1, "asymmetry": 0, "Vzz_axis": "along c"}}}, "structure": {"cell": {"a": 3.844, "c": 13.14}, "sites": [["Zr", "2g", 0, 0, 0.3755], ["Zr", "2h", "1/3", "2/3", 0.1479], ["Sb", "1a", 0, 0, 0], ["As", "2i", "2/3", "1/3", 0.2603], ["P", "1d", "1/3", "2/3", 0.5]], "relaxed_in": "r²SCAN", "starting_structure": "a calculated one from the Open Quantum Materials Database"}, "ground_state": {"method": "r²SCAN", "program": "dft", "energy_above_hull_meV_per_atom": 69, "magnetic_order": "none"}, "notes_on_the_results": {"notes": ["By Löwdin's projections, Sb's valence shell holds 1.54 s and 3.74 p electrons, of which the p orbital along the axis of Vzz holds 1.29 electrons, and the two across it 1.23 each on average. These counts move charge from anions to cations, so they compare only between sites with like neighbours, and to about 0.03 electron. In our tests an imbalance of under 0.2 electron followed the gradient poorly. In a few test crystals an s electron was worth about −19 mm/s of shift, and a p electron +1."]}, "run_times": {"this_property": ["r²SCAN single point with electric field gradients (8 atoms, 3,087 k-points): 14 s on 16 vCPUs (Intel Xeon).", "r²SCAN single point with electric field gradients (8 atoms, 1,445 k-points): 21 s on 4 vCPUs (AMD EPYC).", "r²SCAN single point (8 atoms, 676 k-points): 17 s on 4 vCPUs (AMD EPYC).", "Together these used 6.3 vCPU-minutes."]}}